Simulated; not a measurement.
{"step": "Al(C2H5)F2* → Al(C2H5)F* + F*", "face": "RhAl(110)", "about": "Part of a network of reactions for the thermal atomic layer deposition of RhAl on itself. The slab was cut from the crystal at rev-vdW-DF2's lattice (a = 2.990 Å), and is 6.4 Å thick, with its lowest 50% of atoms held and Al and Rh outermost. In rev-vdW-DF2 it had the lowest surface energy of 8 endings of 5 low-index faces that aren't polar, each in its smallest cell, at chemical potentials midway between those of the film's equilibria with its two neighbouring solids. In rev-vdW-DF2's tests of this slab with Cl, CO and an adatom, a finer k-mesh than the energies' moved an energy of adsorption by up to 0.04 eV (2.3%), a wider cell (where the site was the same) by 0.009 eV (0.5%), and more held layers by 0.06 eV (3.7%), where the percentages are of those energies' mean size.", "method": "Plane-wave PAW DFT in our DFT code. rev-vdW-DF2 made the structures and vibrations, from starts that learned potentials proposed, and r²SCAN+rVV10, optB88-vdW and RPBE are single points on those structures. optB88-vdW is close kin to rev-vdW-DF2, so their agreement shows little, and RPBE has no dispersion, so it binds large fragments too weakly. A star marks what is adsorbed. Each fragment is alone in its cell on a clean face, where a film that grows is crowded and rough. Energies are electronic, with no zero-point energy unless they say so. The slab is Al32Rh32, with its lowest 32 atoms held, in a cell of 1.01 nm² by 25 Å, with a dipole correction. Its k-mesh is 2×2 shifted for structures and 3×3 for energies, which are extrapolated from a Gaussian smearing of 0.2 eV. Each energy had a search for lower electronic states. rev-vdW-DF2's also tested for a magnet, and the other methods have spin only where it found one. Wavenumbers are with the slab held still, so by the reduced mass the stretch of a bond to one of its atoms is too low, by up to about half where that atom is much the lighter. Reactants and products are each at their lowest found, and apart, from runs that aren't among those timed here. Free molecules and solids were relaxed in rev-vdW-DF2 too, in cells and meshes of their own, and each method has one cutoff for them and the slab. Atoms count as bonded within 1.22 times the sum of their covalent radii plus 0.1 Å, and hollows of different stacking aren't told apart.", "search": "The learned potential PET-MAD began 18 scans and 40 guesses with the bonds half made, and refined the lowest, which it also tried at 24 other places. Another learned potential climbed from 32 copies of the lowest tops. DFT tried 4 of the lowest paths, and a lower one may exist. Moves between sites and conformers are taken to be faster than the step. One calculator jumped between all these structures, which is the likely cause of any warning on its trajectory's energy.", "known_errors": ["Against 15 barriers of small molecules on Ru, Rh, Ir and NiAl, derived from measurements (three are those of functionals that match molecular beams, one of them RPBE), the mean absolute error was 0.41 eV (46% of the mean size) in rev-vdW-DF2, 0.50 (55%) in r²SCAN+rVV10, 0.35 (39%) in optB88-vdW and 0.16 (18%) in RPBE. On average rev-vdW-DF2 put the 7 from the gas 0.56 eV (77%) too low, the 5 splittings on the surface 0.29 eV (31%) too low and the 3 recombinations 0.28 eV (22%) too high. In rev-vdW-DF2, 29 differences between them of over 0.2 eV (0.87 on average) were 58% off, and 86% had the right sign. So rev-vdW-DF2 missed our pass mark (0.2 eV and 25%, with differences under 50% off and 85% right in sign). RPBE met it. Trends between faces are barely tested. No measured case had a halogen, a precursor or a large ligand, or was on Mo or a silicide.", "In all 26 whole reactions that were checked against tabulated enthalpies (of metal halides, carbonyls and RuO₄), all four methods put the way from the gaseous precursor to the film too far uphill, by a mean 1.6 to 1.9 eV a molecule (47% to 57% of the mean size). Their spread doesn't show this error, and how it's shared among the steps is unknown.", "A random 162 steps were searched again on PET-MAD alone, about three times as hard and from another seed. In rev-vdW-DF2 its top was over 0.1 eV lower (about 14% of a typical barrier) in 24, and that much higher in 11. Only 10 of the lower ones were converged saddles that lead to the products, and those were at most 0.5 eV lower.", "As a test of the program alone, VASP made r²SCAN+rVV10 single points on the same structures for 1099 steps of smaller fragments without spin. Its barriers differed from our DFT code's by a mean 0.004 eV (0.6% of their mean size), and by at most 0.03."], "outcome": "The top is a saddle that was converged on DFT's forces, with a negative curvature along its mode. DFT relaxations from its two sides gave the structures before and after it. Those could stop at 0.05 eV/Å, so either may be a shelf and no true minimum.", "top_above_the_reactants_eV": {"rev-vdW-DF2": 0.64, "r²SCAN+rVV10": 0.71, "optB88-vdW": 0.65, "RPBE": 0.58, "range": "0.13 eV, 20% of their mean size (0.07 eV without RPBE)"}, "top_above_the_free_molecule_eV": {"rev-vdW-DF2": -1.29, "r²SCAN+rVV10": -1.49, "optB88-vdW": -1.38, "RPBE": -0.5, "range": "0.99 eV, 85% of their mean size (0.20 eV without RPBE)", "signs": "agree"}, "reaction_energy_eV": {"rev-vdW-DF2": 0.59, "r²SCAN+rVV10": 0.64, "optB88-vdW": 0.61, "RPBE": 0.53, "range": "0.11 eV, 19% of their mean size (0.05 eV without RPBE)", "signs": "agree"}, "rates": {"about": "By transition-state theory, at kT/h over the highest in free energy of the top and the two sides, with no tunnelling, diffusion or count of equivalent paths. Where two fragments meet, a constant is per site, and is to be multiplied by both coverages. The adsorbate's atoms vibrate harmonically on a rigid slab, with imaginary modes and those under 50 cm⁻¹ raised to that, which understates the entropy of what is loosely bound.", "°C": [200, 300, 400], "forward": {"rev-vdW-DF2_zero_point_change_to_the_top_eV": -0.02, "rev-vdW-DF2_prefactor_over_the_top_at_300_°C_per_s": "1.8e+13", "log10_rate_constant_per_s": {"rev-vdW-DF2": [6.7, 7.9, 8.7], "r²SCAN+rVV10": [5.9, 7.2, 8.2], "optB88-vdW": [6.6, 7.8, 8.6], "RPBE": [7.3, 8.4, 9.1], "range": [1.4, 1.2, 0.9], "range_without_RPBE": [0.8, 0.7, 0.5]}}, "backward": {"rev-vdW-DF2_zero_point_change_to_the_top_eV": 0.0, "rev-vdW-DF2_prefactor_over_the_top_at_300_°C_per_s": "1.4e+12", "log10_rate_constant_per_s": {"rev-vdW-DF2": [11.6, 11.7, 11.7], "r²SCAN+rVV10": [11.4, 11.5, 11.6], "optB88-vdW": [11.7, 11.8, 11.8], "RPBE": [11.5, 11.6, 11.7], "range": [0.3, 0.3, 0.2], "range_without_RPBE": [0.3, 0.3, 0.2]}}, "from_the_gas": {"about": "Of an ideal gas that is trapped at every collision, and then either leaves or takes this step, on 15 sites a nm².", "collisions_per_site_and_s_at_10_Pa": [8300.0, 7600.0, 7000.0], "log10_chance_per_collision": {"rev-vdW-DF2": [0.0, 0.0, 0.0], "r²SCAN+rVV10": [0.0, 0.0, 0.0], "optB88-vdW": [0.0, 0.0, 0.0], "RPBE": [-0.3, -0.8, -1.2], "range": [0.3, 0.8, 1.2], "range_without_RPBE": [0.0, 0.0, 0.0]}}}, "in_rev-vdW-DF2": {"apart": {"Al(C2H5)F2*": "Al to 2 Al and 1 Rh; F to 1 Al (×2)", "Al(C2H5)F*": "Al to 2 Al and 2 Rh; F to 1 Al", "F*": "F to 1 Al"}, "along_the_path": {"before": {"eV_against_the_top_on_the_structures_mesh": -0.62, "parting_Al1–F9_Å": 1.84, "bonded": "Al to 2 Al and 1 Rh; F to 1 Al (×2)"}, "top": {"eV_against_the_top_on_the_structures_mesh": 0.0, "parting_Al1–F9_Å": 3.19, "bonded": "Al to 2 Al and 2 Rh; F to 1 Al (×2)"}, "after": {"eV_against_the_top_on_the_structures_mesh": -0.06, "parting_Al1–F9_Å": 3.92, "bonded": "Al to 2 Al and 2 Rh; F to 1 Al (×2)"}}, "at_the_top": {"bonds_to_the_slab_Å": {"Al1–Rh(s)": [2.43, 2.89], "Al1–Al(s)": [2.76, 3.15], "F9–Al(s)": [1.71], "F10–Al(s)": [1.93]}, "own_bonds_Å": {"Al1–C2": 1.96, "C2–C5": 1.54, "Al1–F10": 1.81}, "bader_charge_e": -0.49, "bader_charges_e": {"Al1": 2.03, "C2": -0.68, "C5": 0.03, "F9": -0.89, "F10": -0.95}, "work_function_eV": {"clean": 5.05, "with_it": 5.13}, "d_band_centre_of_the_bonded_atoms_when_clean_eV": -1.61, "largest_move_of_a_slab_atom_Å": 0.35, "wavenumbers_cm-1": "55i 28 55 74 87 89 126 159 216 227 260 307 500 532 599 624 900 932 977 1161 1212 1366 1390 1443 1454 2918 2919 2958 2974 2990", "structure_Å": "Al1 0.00 0.00 1.99; C2 -0.59 0.57 3.77; H3 0.07 0.10 4.51; H4 -1.60 0.17 3.95; C5 -0.59 2.10 3.95; H6 -0.93 2.40 4.95; H7 -1.26 2.60 3.22; H8 0.42 2.52 3.80; F9 3.06 0.88 2.04; F10 1.14 -1.41 2.04; Al(s) -2.19 1.01 -0.03; Al(s) 1.33 -1.54 0.13; Rh(s) 0.38 0.97 -0.20; Rh(s) -1.31 -1.43 -0.15; Al(s) 2.94 0.99 0.34"}}, "notes": ["No barrier was sought between the gas and its adsorbed state."], "run_times": ["a search for a fragment's poses with the learned potential PET-MAD (74 atoms): 919 s on 16 vCPUs (Intel Xeon).", "a search for a step's saddles with the learned potential PET-MAD (74 atoms): 505 s on 16 vCPUs (Intel Xeon).", "rev-vdW-DF2 search for a saddle and its ends in our DFT code, with the learned potential PET-MAD choosing the steps, 2 runs (74 atoms): 220 to 479 s each on 16 vCPUs (AMD EPYC).", "rev-vdW-DF2 relaxation of a slab in our DFT code (64 atoms): 21 s on 16 vCPUs (AMD EPYC).", "rev-vdW-DF2 single point on a slab in our DFT code, with a search for lower electronic states, 3 runs (64 to 74 atoms): 12 to 455 s each on 16 vCPUs (AMD EPYC, Intel Xeon).", "r²SCAN+rVV10 single point on a slab in our DFT code, with a search for lower electronic states, 2 runs (64 to 74 atoms): 72 to 250 s each on 16 vCPUs (AMD EPYC, Intel Xeon).", "optB88-vdW single point on a slab in our DFT code, with a search for lower electronic states, 2 runs (64 to 74 atoms): 21 to 98 s each on 16 vCPUs (AMD EPYC, Intel Xeon).", "RPBE single point on a slab in our DFT code, with a search for lower electronic states, 2 runs (64 to 74 atoms): 18 to 37 s each on 16 vCPUs (AMD EPYC, Intel Xeon).", "searches for saddles and their ends with a learned potential, and not DFT (74 atoms): 11 s on one shared H100.", "rev-vdW-DF2 force constants of an adsorbate by finite differences in our DFT code, 2 runs (74 atoms): 272 to 425 s each on 16 vCPUs (AMD EPYC)."]}